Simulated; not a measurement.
{"formula": "Nb2Mn3Ir", "space_group": "P6_3/mmc", "property": "plasma frequency and Fermi velocity", "method": {"name": "r²SCAN", "program": "The DFT code and BoltzTraP2 26.3.1", "known_error": "In our tests on 28 metals, its plasma frequencies missed the measured ones by 13% in the median and were mostly too high, most of all in the magnets Fe and FeSn, at 1.7 and 2.6 times the measured."}, "notes": ["BoltzTraP2 interpolated the bands from 1260 irreducible k-points. The sums over the Fermi surface are at 300 K, without spin–orbit coupling, averaged over magnetic domains. The plasma frequency is Drude's, unscreened. All electrons are taken to have one mean free path λ, which isn't calculated. Correlations that make electrons heavier are left out.", "These are the figures of the magnetic order that is given, and can change much with that order.", "The remaining notes are on the crystal's structure and ground state.", "r²SCAN can give a metal moments that are too large, or that the real one lacks, and can choose the wrong order.", "r²SCAN's large moments on Mn made several metals' volumes over 5% too large in our tests."], "caution": "The crystal's structure or ground state is in some doubt; see the notes after the results.", "structure": {"cell": {"a": 4.997, "c": 8.251}, "sites": [["Nb", "4f", "1/3", "2/3", 0.0648], ["Mn", "6h", 0.8286, 0.6572, 0.25], ["Ir", "2a", 0, 0, 0]], "relaxed_in": "r²SCAN", "starting_structure": "a calculated one, made by putting other elements into a structure from the Materials Project or the Crystallography Open Database and relaxing it with the learned potential PET-OMat"}, "values": {"plasma_frequency_eV": 1.43, "rms_fermi_velocity_1e5_m_per_s": 1.34, "resistivity_times_mean_free_path_1e-16_ohm_m2": 35.5, "lowest_plasma_frequency_eV": 1.39, "highest_plasma_frequency_eV": 1.52, "resistivity_times_mean_free_path_along_best_axis_1e-16_ohm_m2": 30.9, "resistivity_times_mean_free_path_along_worst_axis_1e-16_ohm_m2": 38.3}, "ground_state": {"method": "r²SCAN", "program": "dft", "energy_above_hull_meV_per_atom": 5, "magnetic_order": "antiferromagnetic"}, "notes_on_the_results": {"notes": ["The plasma frequency is 1.39 eV in the ab plane and 1.52 along c, with a root mean square of 1.43. On their own k-mesh, these sums have 0.65 states per eV and atom at the Fermi level.", "The resistivity times λ is 38.3 × 10⁻¹⁶ Ω m² in the ab plane and 30.9 along c, with a harmonic mean of 35.5.", "The remaining notes are on the crystal's structure and ground state.", "In its magnetic order, a distortion strains the crystal by up to 1.4% and shifts atoms by up to 0.09 Å, which is averaged out in the structure that is given."]}, "run_times": {"this_property": ["r²SCAN single point with band energies, 15 runs (24 atoms, 250 k-points, spin-polarised): from 62 s (bands at 73 k-points) to 2.3 min (bands at 252 k-points) on 16 vCPUs (AMD EPYC), summing to 29 min.", "BoltzTraP2, band interpolation and Boltzmann transport, 4 runs (24 atoms, 26 bands): from 4 s (73 irreducible k-points) to 13 s (1,260 irreducible k-points) on 4 vCPUs (AMD EPYC), summing to 27 s.", "Together these used 7.7 vCPU-hours."]}}